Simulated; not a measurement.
{"material": "amorphous HfO₂", "defect": "V in place of Hf", "method": "These results are calculated by density functional theory, in the hybrid HSE06 unless a key names another functional. The film is modelled by 6 periodic cells, with no surface, which were chosen from 12 for a low energy and a wide gap. First the learned potential PET-MAD-S 1.6 quenched them from the melt at about 70 K/ps, with springs to keep hot anions from pairing. r²SCAN then aged each by keeping whichever of over 100 local disturbances lowered it, and r²SCAN+rVV10 relaxed it to zero stress. Plain r²SCAN then relaxed its atoms once more. Each site is a random Hf atom of a cell. The film only relaxes about the defect, and isn't melted or annealed with it, so an impurity that was there during growth may be bonded otherwise. Our plane-wave PAW DFT code relaxed each charge at fixed volume and spin, first in r²SCAN (500 eV) from distorted starts and from the neighbouring charges' structures, and then in HSE06 (450 eV) from the best of those, at Γ. Spin–orbit coupling and zero-point motion are left out. Charged cells have Kumagai and Oba's correction, and vertical levels that of Gake et al., both in our own code, with the film's dielectric constants from perturbation theory in r²SCAN, at Γ in one to three of its cells.", "known_error": "In our tests, mostly on vacancies, H and main-group guests in oxides and nitrides, a site's thermodynamic level in HSE06 moved by 0.05 eV in VASP at the same structures (root mean square), by 0.2 in a cell four times as large, and by 0.2 with 60% more starts, which moved a mean of six sites by 0.1. Most hardly moved, and a few by 1 eV or more. Those starts moved HSE06's vertical levels by 0.4 eV, and formation energies in both HSE06 and r²SCAN by 0.2, apart from two sites in Si₃N₄. Where we compared them, HSE06's gaps of such cells lay from about 1.5 eV under measured ones (SiO₂ and AlN) to about 1 over (Nb₂O₅), so whether a level near an edge is in a real film's gap isn't settled.", "check_against_measurements": "In HSE06, eleven vertical levels in amorphous oxides were 0.9 eV from measured absorption, photoemission and detrapping energies (root mean square), which misses our bar of 0.6, though an absorption also has the attraction that these leave out. The error in a change was 1.2 eV, against 2.1 for predicting none. HSE06's thermodynamic levels in two silicate glasses failed against redox potentials in melts: under 80% of pairs were in order, and changes were worse than predicting none. A melt compensates each charge and these cells don't, and the errors follow the defect's charge, by about 1 eV for each unit.", "definitions": "A level is the Fermi level at which two relaxed charges are equal in energy, whatever barrier lies between them. A vertical level keeps the atoms of its first charge, and has no attraction between electron and hole. Each method's edges are its own highest filled and lowest empty levels of the same cell with nothing added. They can be tail states, and they and the film's own traps can lie on the miscoordinated atoms that a fast quench leaves. U is the level at which a charge gains an electron less that at which it loses one. It is given only at sites where every carrier is on or beside the defect, and the spin on the V changes in both steps with no bond between anions made or broken, so its mean needn't be the difference of the mean levels. A carrier counts as spread if under about half of it lies in a sphere of 15 atoms' volume. So small a cell can't hold a shallow, hydrogen-like state. A state with no unpaired electron is spin-restricted. Each method has its own state of each charge, which is the lowest that it found, except that one with a spread carrier has to be 0.7 eV lower to count, and one with a carrier trapped elsewhere 0.5 eV. Charges that weren't tried can be lower, as the film itself can trap further carriers. A bond is any contact within 0.45 Å of the covalent radii's sum that no third atom bridges at over 80°. Formation energies have the Fermi level at the method's own valence edge, and exchange atoms with bcc V and hcp Hf. They leave out what the glass itself gained, where undoing the defect shows a gain. If the V held all the change, its formal valence would be the charge plus 4.", "charges_tried": ["+1", "0", "−1", "−2"], "sites": 6, "levels": [{"charges": "+1/0", "above_valence_edge_in_hse06_ev": {"mean": 1.8, "standard_deviation": 0.24, "sites": 6}, "below_conduction_edge_in_hse06_ev": {"mean": 3.82, "standard_deviation": 0.23, "sites": 6}, "above_valence_edge_by_site_in_hse06_ev": [1.53, 1.8, 1.75, 1.7, 2.25, 1.76], "above_valence_edge_in_r2scan_ev": {"mean": 1.53, "standard_deviation": 0.23, "sites": 6}}, {"charges": "0/−1", "above_valence_edge_in_hse06_ev": {"mean": 2.74, "standard_deviation": 0.32, "sites": 6}, "below_conduction_edge_in_hse06_ev": {"mean": 2.88, "standard_deviation": 0.27, "sites": 6}, "above_valence_edge_by_site_in_hse06_ev": [2.44, 2.63, 2.88, 2.34, 3.16, 2.97], "above_valence_edge_in_r2scan_ev": {"mean": 2.29, "standard_deviation": 0.31, "sites": 6}}, {"charges": "−1/−2", "above_valence_edge_in_hse06_ev": {"mean": 4.39, "standard_deviation": 0.37, "sites": 6}, "below_conduction_edge_in_hse06_ev": {"mean": 1.23, "standard_deviation": 0.28, "sites": 6}, "above_valence_edge_by_site_in_hse06_ev": [4.46, 4.18, 4.75, 3.88, 4.83, 4.2], "above_valence_edge_in_r2scan_ev": {"mean": 3.62, "standard_deviation": 0.33, "sites": 6}}], "vertical_levels": [{"from_charge": "+1", "to_charge": "0", "above_valence_edge_in_hse06_ev": {"mean": 2.94, "standard_deviation": 0.34, "sites": 6}, "below_conduction_edge_in_hse06_ev": {"mean": 2.67, "standard_deviation": 0.38, "sites": 6}, "above_valence_edge_by_site_in_hse06_ev": [2.43, 3.23, 2.81, 3.03, 3.36, 2.79]}, {"from_charge": "0", "to_charge": "+1", "above_valence_edge_in_hse06_ev": {"mean": 0.68, "standard_deviation": 0.28, "sites": 6}, "below_conduction_edge_in_hse06_ev": {"mean": 4.93, "standard_deviation": 0.19, "sites": 6}, "above_valence_edge_by_site_in_hse06_ev": [0.67, 0.3, 0.75, 0.47, 1.11, 0.8]}, {"from_charge": "0", "to_charge": "−1", "above_valence_edge_in_hse06_ev": {"mean": 4.16, "standard_deviation": 0.36, "sites": 6}, "below_conduction_edge_in_hse06_ev": {"mean": 1.46, "standard_deviation": 0.32, "sites": 6}, "above_valence_edge_by_site_in_hse06_ev": [3.64, 3.89, 4.27, 4.07, 4.55, 4.52]}, {"from_charge": "−1", "to_charge": "0", "above_valence_edge_in_hse06_ev": {"mean": 1.49, "standard_deviation": 0.34, "sites": 6}, "below_conduction_edge_in_hse06_ev": {"mean": 4.12, "standard_deviation": 0.28, "sites": 6}, "above_valence_edge_by_site_in_hse06_ev": [1.4, 1.38, 1.62, 0.99, 2.03, 1.55]}, {"from_charge": "−1", "to_charge": "−2", "above_valence_edge_in_hse06_ev": {"mean": 5.58, "standard_deviation": 0.27, "sites": 6}, "below_conduction_edge_in_hse06_ev": {"mean": 0.04, "standard_deviation": 0.21, "sites": 6}, "above_valence_edge_by_site_in_hse06_ev": [5.72, 5.48, 5.75, 5.17, 5.91, 5.43], "notes_on_hse06": ["At 3 of the 6 sites it lies within the conduction band."]}, {"from_charge": "−2", "to_charge": "−1", "above_valence_edge_in_hse06_ev": {"mean": 3.06, "standard_deviation": 0.4, "sites": 6}, "below_conduction_edge_in_hse06_ev": {"mean": 2.56, "standard_deviation": 0.3, "sites": 6}, "above_valence_edge_by_site_in_hse06_ev": [3.22, 2.62, 3.28, 2.63, 3.64, 2.98]}], "u_by_charge_in_hse06_ev": {"0": {"mean": 0.94, "standard_deviation": 0.21, "sites": 6}, "−1": {"mean": 1.65, "standard_deviation": 0.28, "sites": 6}}, "states_in_hse06": [{"charge": "+1", "sites_where_it_is_the_lowest_of_the_charges_tried_somewhere_in_the_gap": 6, "sites_by_unpaired_electrons": {"0": 6}, "bonds_of_the_added_V": {"O": {"mean_number": 5.8, "mean_length_angstrom": 1.9}}, "formation_energy_in_r2scan_ev": {"mean": 2.38, "standard_deviation": 0.59, "sites": 6}}, {"charge": "0", "sites_by_where_its_carriers_lie": {"on or beside the defect": 6}, "sites_where_it_is_the_lowest_of_the_charges_tried_somewhere_in_the_gap": 6, "sites_by_unpaired_electrons": {"1": 6}, "sites_by_element_with_most_spin": {"V": 6}, "spin_on_the_added_V_where_the_state_has_unpaired_electrons": {"mean": 0.98, "standard_deviation": 0.02, "sites": 6}, "bonds_of_the_added_V": {"O": {"mean_number": 5.5, "mean_length_angstrom": 1.95}}, "formation_energy_in_r2scan_ev": {"mean": 3.91, "standard_deviation": 0.39, "sites": 6}}, {"charge": "−1", "sites_by_where_its_carriers_lie": {"on or beside the defect": 6}, "sites_where_it_is_the_lowest_of_the_charges_tried_somewhere_in_the_gap": 6, "sites_by_unpaired_electrons": {"2": 6}, "sites_by_element_with_most_spin": {"V": 6}, "spin_on_the_added_V_where_the_state_has_unpaired_electrons": {"mean": 1.85, "standard_deviation": 0.02, "sites": 6}, "bonds_of_the_added_V": {"O": {"mean_number": 5.8, "mean_length_angstrom": 2.06}}, "formation_energy_in_r2scan_ev": {"mean": 6.2, "standard_deviation": 0.14, "sites": 6}}, {"charge": "−2", "sites_by_where_its_carriers_lie": {"on or beside the defect": 6}, "sites_where_it_is_the_lowest_of_the_charges_tried_somewhere_in_the_gap": 6, "sites_by_unpaired_electrons": {"3": 6}, "sites_by_element_with_most_spin": {"V": 6}, "spin_on_the_added_V_where_the_state_has_unpaired_electrons": {"mean": 2.67, "standard_deviation": 0.03, "sites": 6}, "bonds_of_the_added_V": {"O": {"mean_number": 6.0, "mean_length_angstrom": 2.18}}, "formation_energy_in_r2scan_ev": {"mean": 9.82, "standard_deviation": 0.38, "sites": 6}}], "film": {"cells": 6, "atoms_in_a_cell": {"Hf": 36, "O": 72}, "atoms_of_all_its_cells_by_number_of_bonds_in_r2scan": {"Hf": {"5": 4, "6": 77, "7": 113, "8": 20, "9": 2}, "O": {"2": 9, "3": 265, "4": 152, "5": 6}}, "density_in_r2scan_rvv10_g_per_cm3": 9.64, "static_dielectric_constant_in_r2scan": 19.14, "electronic_dielectric_constant_in_r2scan": 4.52, "gap_in_hse06_ev": 5.62, "gap_in_r2scan_ev": 4.49, "cells_found_to_trap_one_hole_stably_with_nothing_added_in_hse06": "6 of 6", "level_of_that_hole_above_valence_edge_in_hse06_ev": {"mean": 1.0, "standard_deviation": 0.14, "sites": 6}, "cells_found_to_trap_one_electron_stably_with_nothing_added_in_hse06": "5 of 5", "level_of_that_electron_above_valence_edge_in_hse06_ev": {"mean": 5.04, "standard_deviation": 0.13, "sites": 5}}, "run_times": ["a batch of r²SCAN relaxations in our DFT code, 95 runs (108 atoms): 16 to 773 s each on 16 vCPUs (AMD EPYC, Intel Xeon).", "a batch of HSE06 relaxations in our DFT code, 39 runs (108 atoms): 47 to 769 s each on 16 vCPUs (AMD EPYC).", "a batch of HSE06 single points in our DFT code, 6 runs (108 atoms): 890 to 1,260 s each on 16 vCPUs (AMD EPYC)."]}